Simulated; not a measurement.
{"formula": "Rb2ThPuSe4", "space_group": "P2/m", "property": "relaxed structure and formation energy", "method": {"name": "r²SCAN+rVV10", "program": "dft", "known_error": "On compounds of Pa to Cm in our tests, with or without rVV10, it missed over 50 measured formation enthalpies by 0.07 to 0.08 eV per atom and 147 volumes by 2.2% on average."}, "notes": ["A learned potential took the relaxation's first steps, and DFT finished it. No distortion of lower symmetry was looked for, except any that an order of spins or orbitals brings, so the crystal may be unstable against one.", "The hull is built from a list of measured and predicted phases of these elements, in the same method. Most of those were relaxed by a learned potential and then loosely by DFT, which in a few left the potential's cell as it was.", "In our tests the cohesive energies of Th to Cm missed by up to 1 eV per atom.", "The density takes Pu's mass number as 244.", "The states at the Fermi level are averaged over about 0.1 eV.", "A label such as Rb1 counts that element's sites, in the structure's order.", "The formation energy is relative to bcc Rb, fcc Th, distorted δ-Pu (not its usual form, antiferromagnetic in r²SCAN+rVV10, unlike the real metal) and trigonal Se.", "Our list of phases has no other structure of this formula, so none was compared.", "A partly filled 5f shell has several states in r²SCAN, and a calculation can end in one that is up to 0.1 eV per atom above the lowest, with another gap and another ranking of the magnetic orders. In our tests, r²SCAN's volumes for metals with moments on plutonium ran from 6% too small to 10% too large.", "The moments on plutonium are the spins alone, without the orbital moment, which opposes the spin and is usually as large or larger. The real moments on plutonium, and their order, may be quite different, and in many such metals they vanish. With five 5f electrons plutonium's real moment is about 1 μB at most, and with six it is zero, so a larger spin here doesn't mean a larger real moment.", "Thorium and plutonium have no stable isotopes, so this crystal is radioactive.", "DFT can miss strong correlation in the 5f bands of plutonium, so the real states at the Fermi level may be quite different.", "r²SCAN+rVV10 can give a metal moments that are too large, or that the real one lacks, and can choose the wrong order."], "caution": "Some of these results are doubtful; see the notes after them.", "values": {"formation_energy_eV_per_atom": -1.825, "energy_above_hull_meV_per_atom": 24, "cohesive_energy_eV_per_atom": 4.64, "band_gap_eV": 0.0, "states_at_fermi_level_per_eV_per_atom": 0.33, "unenhanced_sommerfeld_coefficient_mJ_per_K2_per_mol_of_atoms": 0.79, "density_g_per_cm3": 6.24, "volume_Å3_per_atom": 32.04, "magnetic_order": "antiferromagnetic", "kind_of_order_is_decided_in_this_method": false, "net_moment_μB_per_formula_unit": 0.0, "formation_energy_with_spin_orbit_eV_per_atom": -1.802, "band_gap_with_spin_orbit_eV": 0.0, "states_at_fermi_level_with_spin_orbit_per_eV_per_atom": null, "dimensions_of_bonding": 3, "is_polar": false, "nearest_neighbours_Å": {"Th–Se": 2.91, "Pu–Se": 2.99, "Rb–Se": 3.39}, "neighbours": {"Rb1": "6 Se (2 at 3.39 and 4 at 3.41 Å) [RbSe₆ octahedron, angles 77 to 103°]", "Rb2": "6 Se (4 at 3.44 and 2 at 3.47 Å) [RbSe₆ octahedron, angles 78 to 102°]", "Th": "6 Se (2 at 2.91 and 4 at 2.96 Å) [ThSe₆ octahedron, angles 86 to 94°]", "Pu": "6 Se (4 at 2.99 and 2 at 3.00 Å) [PuSe₆ octahedron, angles 85 to 95°]", "Se1": "2 Th at 2.96 Å, 1 Pu at 3.00 Å and 3 Rb (1 at 3.39 and 2 at 3.44 Å)", "Se2": "1 Th at 2.91 Å, 2 Pu at 2.99 Å and 3 Rb (2 at 3.41 and 1 at 3.47 Å)"}, "lowest_mixture_of_other_formulas": [{"formula": "Rb2ThSe3", "space_group": "C2/m", "share_of_atoms": 0.75, "formation_energy_eV_per_atom": -1.828, "structure_is_from": "Alexandria"}, {"formula": "PuSe", "space_group": "R-3m", "share_of_atoms": 0.25, "formation_energy_eV_per_atom": -1.914, "structure_is_from": "the Materials Project"}], "energy_above_that_mixture_meV_per_atom": 24}, "structure": {"cell": {"a": 7.492, "b": 4.321, "c": 8.296, "beta": 107.38}, "sites": [["Rb", "1a", 0, 0, 0], ["Rb", "1e", 0.5, 0.5, 0], ["Th", "1f", 0, 0.5, 0.5], ["Pu", "1g", 0.5, 0, 0.5], ["Se", "2m", 0.2299, 0, 0.7044], ["Se", "2n", 0.2578, 0.5, 0.2974]], "relaxed_in": "r²SCAN+rVV10", "before_relaxation": {"source": "a calculated one from the Alexandria database", "space_group": "P2/m", "cell": {"a": 7.509, "b": 4.354, "c": 8.414, "beta": 107.37}, "sites": [["Rb", "1a", 0, 0, 0], ["Rb", "1e", 0.5, 0.5, 0], ["Th", "1f", 0, 0.5, 0.5], ["Pu", "1g", 0.5, 0, 0.5], ["Se", "2m", 0.2293, 0, 0.7015], ["Se", "2n", 0.2622, 0.5, 0.3015]]}}, "notes_on_the_results": {"notes": ["The values with spin–orbit coupling rest on a further run, with no atom moved and the spins started along c. All the others leave it out. With Pa to Cm we haven't tested the coupling's effect on the formation energy against measurement, and it can differ much between functionals and between programs. The states vary steeply with energy near the Fermi level, so their average can be far from the density at that level itself.", "Through its 6 Se, Th shares edges with 2 Th and 4 Pu. Through its 6 Se, Pu shares edges with 4 Th and 2 Pu. That count leaves out Rb.", "The magnetic order is undecided, since the lowest states are too close to rank with confidence."]}, "run_times": {"relaxation_and_ground_state": ["The learned potential PET-OMat, first guess at the structure, which DFT may not use (8 atoms): 12 s on 4 vCPUs (AMD EPYC).", "r²SCAN+rVV10 single point (8 atoms, 36 k-points, spin-polarised): 2.3 min on 4 vCPUs (Intel Xeon).", "r²SCAN+rVV10 single point, 18 runs (spin-polarised): from 27 s (8 atoms, 168 k-points, light settings) to 5.6 min (16 atoms, 168 k-points) on 16 vCPUs, summing to 27 min.", "r²SCAN+rVV10 relaxation (8 atoms, 160 k-points, spin-polarised, 5 steps): 4.2 min on 16 vCPUs (Intel Xeon).", "r²SCAN+rVV10 single point with band energies (16 atoms, 168 k-points, bands at 157 k-points, spin-polarised): 7.2 min on 16 vCPUs (Intel Xeon).", "r²SCAN+rVV10 single point with density of states (16 atoms, 40 k-points, 320-point k-mesh for the density of states, spin-polarised): 4.6 min on 16 vCPUs (Intel Xeon).", "r²SCAN+rVV10+SOC single point with density of states (16 atoms, 40 k-points, 320-point k-mesh for the density of states): 33 min on 16 vCPUs (Intel Xeon).", "Together these used 20 vCPU-hours."]}}